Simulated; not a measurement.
{"formula": "Cr3MnAs4", "space_group": "P2/m", "property": "magnetocrystalline anisotropy and orbital moments", "method": {"name": "r²SCAN with spin–orbit coupling, in the projected form, by second variation, summed by tetrahedra, without the spins' canting", "program": "dft", "known_error": "On 20 ferromagnetic metals in our tests, given their measured structures and orders, it had the measured easy direction for 16 and the anisotropy constant within a factor of two for 10, but another order can reverse its sign. r²SCAN has no unique form for spins that can tilt. On 60 random magnets with small cells, in the DFT code but with smearing, older PAW data and coarser k-meshes, the spin–orbit part in its multicollinear form, which we trust less, differed from the projected form's by a median of 21%, and had the other sign for 6."}, "notes": ["The anisotropy field is 2K/M, the magnetic hardness is √(K/μ₀M²), and the bound on the energy product is for a coercivity as large as that field.", "The anisotropy is for 0 K, and includes the dipolar energy. We haven't tested the orbital moments against measurements.", "An element's sites are numbered as they come in the structure.", "The remaining notes are on the crystal's structure and ground state.", "r²SCAN puts the magnetic metals Cr, Fe and Co too low in energy beside many of their compounds, so one that has been made can seem unstable, most of all where that element is among its competing phases.", "r²SCAN can give a metal moments that are too large, or that the real one lacks, and can choose the wrong order.", "r²SCAN's large moments on Cr made several metals' volumes over 5% too large in our tests."], "values": {"anisotropy_constant_MJ_per_m3": 0.23, "anisotropy_energy_meV_per_magnetic_atom": 0.049, "easy_axis": "[1 0 −0.28]", "hard_axis": "b", "direction_is_clear_of_the_k_point_error": true, "anisotropy_field_T": 0.52, "magnetic_hardness_parameter": 0.49, "bound_on_the_energy_product_kJ_per_m3": 241, "spin_magnetisation_T": 1.1, "orbital_moments_μB": {"spins along [1 0 −0.28]": {"Cr1": -0.013, "Cr2": -0.014, "Cr3": -0.012, "Mn": 0.015, "As1": 0.004, "As2": 0.003}, "spins along [0.32 0 1]": {"Cr1": -0.01, "Cr2": -0.008, "Cr3": -0.008, "Mn": 0.019, "As1": 0.004, "As2": 0.003}}}, "structure": {"cell": {"a": 5.948, "b": 3.652, "c": 6.329, "beta": 90.09}, "sites": [["Cr", "1a", 0, 0, 0], ["Cr", "1d", 0.5, 0, 0], ["Cr", "1f", 0, 0.5, 0.5], ["Mn", "1h", 0.5, 0.5, 0.5], ["As", "2m", 0.249, 0, 0.3322], ["As", "2n", 0.2483, 0.5, 0.8346]], "relaxed_in": "r²SCAN", "starting_structure": "a calculated one from the Open Quantum Materials Database"}, "ground_state": {"method": "r²SCAN", "program": "dft", "energy_above_hull_meV_per_atom": 2, "magnetic_order": "ferromagnetic"}, "notes_on_the_results": {"notes": ["Spin–orbit coupling is added to the collinear state by second variation. In r²SCAN the spin moments within atomic spheres are Cr1 3.15, Cr2 3.09, Cr3 3.07, Mn 3.78, As1 −0.21, As2 −0.22 μB. The magnetic atoms are taken to be those of Cr1, Cr2, Cr3 and Mn.", "The easiest direction is [1 0 −0.28]. Spins along [0.32 0 1] cost 0.049 meV per magnetic atom more, and along b, the hardest, 0.055. The barrier between the first two is K = 0.230 MJ/m³, to within about 0.040 from the k-points and how they are summed.", "In meV per magnetic atom, the energy along [0.32 0 1] less that along [1 0 −0.28] is made of +0.0328 from spin–orbit coupling in second variation with smearing, −0.0050 from removing the smearing and +0.0215 from the dipolar fields between the atoms (without a sample's shape). Half the change in each element's spin–orbit energy is Cr +0.0154, Mn −0.0094, As +0.0212. That splits what two elements cause together equally between them, and would add up to the first part if second order were exact.", "Orbital moments are means over a site's atoms, projected on orthogonalised (Löwdin) atomic orbitals, in second variation, and positive where parallel to the atom's spin.", "The dipolar part is summed over the spin density of the run without spin–orbit coupling. It leaves out each atom's field on itself, taking an atom to be all the points that lie nearest to it. With touching spheres as the atoms, it would be +0.0204 meV per magnetic atom, in place of +0.0215.", "In its projected form, r²SCAN sees the spin density only along the direction that is being tested, so a tilt of the spins away from that direction has no exchange field. Symmetry lets the spins cant when they lie along some of these directions. The projected form leaves out the energy of that canting, which can exceed the whole anisotropy, and reverse its sign.", "The finest k-mesh has 2,400 points. The directions' energies are summed on it by tetrahedra, which have no smearing but converge more slowly with the k-mesh. The density, the spin and orbital moments and the elements' shares have a Gaussian smearing of 0.1 eV. The PAW data and the cutoff, of 528 eV, are the defaults of the DFT code.", "The remaining notes are on the crystal's structure and ground state.", "The crystal's relaxation began in space group Pm with 8 atoms in the primitive cell, and ended within 0.03 Å of the higher symmetry of space group P2/m."]}, "run_times": {"this_property": ["r²SCAN single point (8 atoms, 300 k-points, spin-polarised): 38 s on 4 vCPUs (Intel Xeon).", "NumPy and SciPy, dipolar sum over the spin density: 2 s on 4 vCPUs (Intel Xeon).", "r²SCAN single point with force-theorem magnetic anisotropy, continued from the converged state (8 atoms, 300 k-points, 2,400-point k-mesh for the non-self-consistent bands, spin-polarised): 6.0 min on 4 vCPUs (Intel Xeon).", "Together these used 27 vCPU-minutes."]}}